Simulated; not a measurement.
{"formula": "GdCuO2", "space_group": "P6_3/mmc", "property": "electric field gradients and quadrupole couplings", "method": {"name": "r²SCAN", "program": "dft", "known_error": "In our tests on 74 crystals, none a known magnet or with a U, 83 quadrupole couplings lay typically 10% from the measured ones, but small ones can be far off, and in four salts with nearly degenerate d orbitals Fe's Mössbauer splittings were mostly 1.6 to 3 times too large."}, "notes": ["The gradients are for atoms at rest. Vzz is the tensor's principal value of largest size. A coupling is the size of eQVzz/h, for the isotope's tabulated quadrupole moment Q (Stone, IAEA, INDC(NDS)-0833, 2021).", "Spin–orbit coupling is left out, which can move the gradients at and beside Gd. In our tests it moved some heavy elements' by next to nothing, and Bi's in Bi₂Se₃ by over half.", "The gradient at Gd is less sure than the known error says: in our tests on three metals, Gd's was 0.4 to 1.6 times the measured one.", "The gradients are those of the magnetic state, whose order, uneven filling of the orbitals or slight distortion can give a site a gradient or an asymmetry that the structure's symmetry forbids. Where it makes a site's atoms differ, the largest is given. An NQR line leaves out the hyperfine field of that order, which would split it.", "The remaining notes are on the crystal's structure and ground state.", "r²SCAN binds monovalent Cu in oxides too weakly against divalent Cu and the metal, by about 0.1 eV for each Cu atom in our test against measurement. So it makes Cu₂O unstable against CuO and Cu, though the real one is stable.", "The gap in r²SCAN is typically 20 to 30% too narrow, by our tests.", "r²SCAN can choose the wrong magnetic order, or give one to a crystal that really has none."], "structure": {"cell": {"a": 3.612, "c": 11.331}, "sites": [["Gd", "2a", 0, 0, 0], ["Cu", "2c", "1/3", "2/3", 0.25], ["O", "4f", "1/3", "2/3", 0.0909]], "relaxed_in": "r²SCAN", "starting_structure": "a calculated one from the Open Quantum Materials Database"}, "values": {"sites": {"Gd": {"Vzz_1e21_V_per_m2": 25.0, "asymmetry": 0.0, "isotope": "155Gd", "quadrupole_coupling_size_MHz": 767, "highest_NQR_line_MHz": 383}, "Cu": {"Vzz_1e21_V_per_m2": -9.1, "asymmetry": 0.0, "Vzz_axis": "along c (towards a neighbouring O)", "isotope": "63Cu", "quadrupole_coupling_size_MHz": 48.4, "highest_NQR_line_MHz": 24.2}, "O": {"Vzz_1e21_V_per_m2": 4.64, "asymmetry": 0.0, "isotope": "17O", "quadrupole_coupling_size_MHz": 2.87, "highest_NQR_line_MHz": 0.861}}}, "ground_state": {"method": "r²SCAN", "program": "dft", "energy_above_hull_meV_per_atom": 21, "magnetic_order": "antiferromagnetic"}, "notes_on_the_results": {"notes": ["By Löwdin's projections, Cu's d orbitals hold 9.62 electrons, and dxy + dx²−y² − (dxz + dyz)/2 − dz² is +0.33, with z along the axis of Vzz. These counts move charge from anions to cations, so they compare only between sites with like neighbours, and to about 0.03 electron. A positive imbalance makes Vzz more positive, but uneven p orbitals, which aren't counted, often outweigh it."]}, "run_times": {"this_property": ["r²SCAN single point with electric field gradients (32 atoms, 144 k-points, spin-polarised): 95 s on 16 vCPUs (AMD EPYC).", "r²SCAN single point (32 atoms, 144 k-points, spin-polarised): 2.0 min on 16 vCPUs (AMD EPYC).", "Together these used 57 vCPU-minutes."]}}